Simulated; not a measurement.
{"formula": "Sr2RuO4", "space_group": "I4/mmm", "property": "electron–phonon coupling and superconductivity", "method": {"name": "An attempt at harmonic phonons and their coupling to the electrons by linear response in r²SCAN, without spin–orbit coupling, and then at the isotropic Eliashberg equations, with an assumed μ* of 0.13, the conventional value (arXiv:cond-mat/9604124), which we take at the phonons' root mean square energy", "program": "dft", "known_error": "In our tests on 39 superconductors it gave 0.3 to 5.5 times the measured transition temperature, and typically 1.3 times, on 20 its λ was typically 1.5 times the value inferred from experiment, and a few metals that hardly superconduct, or don't, got transitions of up to 12 K."}, "notes": ["The remaining notes are on the crystal's structure and ground state.", "Without a U, r²SCAN can turn an insulating oxide or halide with moments into a metal.", "r²SCAN can give a metal moments that are too large, or that the real one lacks, and can choose the wrong order."], "caution": "Some of these results are doubtful; see the notes after them.", "values": {"electron_phonon_coupling_lambda": null, "superconducting_temperature_K": null}, "structure": {"cell": {"a": 3.89, "c": 12.692}, "sites": [["Sr", "4e", 0, 0, 0.3538], ["Ru", "2a", 0, 0, 0], ["O", "4c", 0, 0.5, 0], ["O", "4e", 0, 0, 0.1618]], "relaxed_in": "r²SCAN", "starting_structure": "a measured one from the Crystallography Open Database"}, "measured": ["The measured superconducting critical temperature is 1.5 K, by specific heat, on a single crystal (Bobowski et al., arXiv:1811.02634, 2018).", "The measured Sommerfeld coefficient is 38.2 mJ/K² per mole of formula units, from 1.5 to 7 K, from the heat capacity, on a single crystal (Perry et al., New Journal of Physics, 2006).", "A measured coefficient includes the enhancement of the electrons' mass by phonons and by spin fluctuations."], "ground_state": {"method": "r²SCAN", "program": "dft", "energy_above_hull_meV_per_atom": 0, "magnetic_order": "ferromagnetic", "kind_of_order_is_decided_in_this_method": false}, "notes_on_the_results": {"notes": ["No value is given. The ground state has moments, which a run in PBEsol didn't keep, and this calculation is of the crystal without them.", "The run's numbers follow all the same. They may be far off.", "The DFT code relaxed the crystal again in r²SCAN, where its volume is 1.2% smaller and its cell's proportions change by 2%. Linear response gave its harmonic phonons and their coupling to the electrons, on a mesh that stands for a supercell 13 Å wide. The electrons' smearing of 0.4 eV, with which the phonons were calculated, can hide a weak charge-density wave. For the sums over the Fermi surface, the phonons and their coupling were interpolated onto a much denser mesh.", "Coupling: λ = 0.21, with 0.49 states per eV per atom at r²SCAN's Fermi level. The phonons that couple have a logarithmic mean of 25.3 meV and a root mean square of 41.7 meV, so λ⟨ω²⟩ = 365 meV². That product goes inversely as the mass of the atoms that move, so it weighs light atoms most, and compares the strength of scattering only between crystals of like masses. The highest phonon is 96.7 meV.", "Phonons under 27.2 meV give half of λ. By wavevector, the 32% of the zone that couples most strongly gives half. The three lowest of the 21 branches give 25%. By the atoms that move, Sr gives 0.07, Ru gives 0.04 and O gives 0.10.", "Transition: the isotropic Eliashberg equations give none down to 0.1 K with an assumed repulsion of μ* = 0.13, or even 0.10. The anisotropic equations, which let the gap vary over the Fermi surface as it can in a clean crystal, and follow the density of states away from the Fermi level, give 0.18 K.", "The coupling makes the electrons 1 + λ = 1.21 times as heavy, and with that their heat capacity over the temperature is γ = 9.71 mJ/(mol K²) per formula unit. The bands alone give a plasma energy of E = 3.6 eV and a Fermi speed of v = 0.37 × 10⁶ m/s, in the mean over directions. With no isotropic transition, no gap, penetration depth or coherence length is given.", "With an eighth of the points on the mesh for the Fermi surface, λ comes out 3% higher. The full mesh's density of states is within 3% of the converged one. There were 2 runs, in which the phonons' mesh, the k-points and the Fermi surface's mesh stood for supercells of the following widths. At 12, 35 and 85 Å, the softest phonons depended much on their interpolation, and λ was 0.21. The run at 13, 38 and 102 Å gave this result. The phonons were calculated directly at none of the wavevectors that would double the primitive cell, so an instability there could be missed.", "The remaining notes are on the crystal's structure and ground state.", "The magnetic order is undecided, since the lowest states are too close to rank with confidence.", "The Ru ions lie on a symmetry axis and, by a rough count from the net moment, may have their d level partly filled, and no run started from a Jahn–Teller distortion that alternates from ion to ion. So r²SCAN could have missed a gap that needs such a distortion, or an order of the orbitals or charges.", "The ground state leaves out spin–orbit coupling, which is strong on Ru, and can change or remove the moments, and with them the order and any gap."]}, "run_times": {"this_property": ["r²SCAN single point, 2 runs (7 atoms): 3 s (100 k-points) and 9 s (972 k-points) on 4 vCPUs (AMD EPYC).", "r²SCAN relaxation (7 atoms, 400 k-points, 7 steps): 19 s on 4 vCPUs (Intel Xeon).", "r²SCAN DFPT electron–phonon coupling with its ground state, Boltzmann resistivity and Eliashberg equations, 2 runs (7 atoms): 52 min (9×9×9 k-mesh, 3×3×3 q-mesh, 22×22×22 fine k- and q-mesh) and 65 min (675 k-points, 25-point q-mesh, 12,800-point fine k- and q-mesh) on 60 vCPUs (Intel Xeon).", "Together these used 117 vCPU-hours."]}}